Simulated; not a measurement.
{"formula": "CsErZnTe3", "space_group": "Cmcm", "property": "the gap and the moments in HISS, a hybrid with two range separations", "method": {"name": "a middle-range hybrid, starting from the crystal as relaxed in r²SCAN+rVV10", "program": "dft", "run_in": "HISS", "in_general": "HISS has exact exchange only at middle range (Lucero et al., 2012). Spin–orbit coupling and zero-point motion are left out. Allowing for those, in our tests it usually beat HSE06 in main-group semiconductors above 1.5 eV (tetrahedral ones mostly within 0.3), copper and silver halides, and wide-gap ionic crystals, though there it stays too narrow. Narrower gaps were too wide, and transition-metal oxides' by up to 3 eV. The DFT code gives the levels and the moments, and our own scripts find the band edges among them.", "caveats": ["The 4f electrons of Er are held in the core, so these bands lack their levels, some of which may really lie inside a gap.", "Spin–orbit coupling, which is left out, may narrow this gap. In our tests on 257 tellurides, pooled over methods from PBE and r²SCAN to hybrids and G₀W₀, it took 0.2 eV off the gap in the median, and up to 0.6.", "The authors of HISS fitted its three parameters partly to the band gaps of a small set of solids, and this crystal may have been among them.", "Our PAW files hold the 4f electrons of Er in the core, as those of a trivalent ion, so its 4f moments and levels are left out unless a method treats that shell by name."]}, "notes": ["The DFT code calculated the crystal as relaxed in r²SCAN+rVV10, with no atom moved, in HISS, which has exact exchange only at middle range, on PBE: at most 36%, where two electrons are 0.8 Å apart, and none where they meet or are far apart.", "The 4f electrons of Er are held in the core, so these bands lack their levels, some of which may really lie inside a gap."], "structure": {"cell": {"a": 4.353, "b": 16.746, "c": 11.537}, "sites": [["Cs", "4c", 0, 0.2552, 0.25], ["Er", "4a", 0, 0, 0], ["Zn", "4c", 0, 0.5402, 0.25], ["Te", "4c", 0, 0.942, 0.25], ["Te", "8f", 0, 0.3779, 0.5555]], "relaxed_in": "r²SCAN+rVV10", "starting_structure": "a measured one from the Crystallography Open Database"}, "values": {"band_gap_by_HISS_in_eV": 2.34, "excess_of_the_least_direct_gap_over_the_band_gap_by_HISS_in_eV": 0.04}, "notes_on_the_results": {"notes": ["Band gap (HISS): 2.34 eV, indirect, from Γ to the zone-boundary point k = (0, 1, 0). The least direct gap is 2.37 eV, at Γ. Spin–orbit coupling, which is left out, may narrow this gap. In our tests on 257 tellurides, pooled over methods from PBE and r²SCAN to hybrids and G₀W₀, it took 0.2 eV off the gap in the median, and up to 0.6. r²SCAN+rVV10's own gap is 1.71 eV, and direct. Here k is in the reciprocal axes of the conventional cell."]}, "run_times": {"this_calculation": ["HISS single point with band energies (12 atoms, 24 k-points, bands at 3 k-points): 2.8 min on 16 vCPUs (AMD EPYC)."]}}